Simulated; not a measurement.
{"formula": "CaLa2SnN", "space_group": "P4/mmm", "property": "electric field gradients and quadrupole couplings", "method": {"name": "r²SCAN+rVV10", "program": "dft", "known_error": "In our tests on 74 crystals, 83 quadrupole couplings of various elements lay typically 10% from the measured ones, and within 25% four times in five, though small ones can be far off."}, "notes": ["The gradients are for atoms at rest. Vzz is the tensor's principal value of largest size. A coupling is the size of eQVzz/h, for the isotope's tabulated quadrupole moment Q (Stone, IAEA, INDC(NDS)-0833, 2021).", "Spin–orbit coupling is left out, which can move the gradients at and beside Sn. In our tests it moved some heavy elements' by next to nothing, and Bi's in Bi₂Se₃ by over half."], "caution": "Some of these results are doubtful; see the notes after them.", "values": {"sites": {"Ca": {"Vzz_1e21_V_per_m2": -6.68, "asymmetry": 0.0, "isotope": "43Ca", "quadrupole_coupling_size_MHz": 6.59, "highest_NQR_line_MHz": 1.41}, "La": {"Vzz_1e21_V_per_m2": -27.1, "asymmetry": 0.02, "isotope": "139La", "quadrupole_coupling_size_MHz": 135, "highest_NQR_line_MHz": 28.9}, "Sn": {"Vzz_1e21_V_per_m2": -3.63, "asymmetry": 0.0}, "N": {"Vzz_1e21_V_per_m2": 2.47, "asymmetry": 0.0, "Vzz_axis": "along c (towards a neighbouring Ca)", "isotope": "14N", "quadrupole_coupling_size_MHz": 1.22, "highest_NQR_line_MHz": 0.914}}}, "structure": {"cell": {"a": 5.077, "c": 4.921}, "sites": [["Ca", "1a", 0, 0, 0], ["La", "2e", 0, 0.5, 0.5], ["Sn", "1c", 0.5, 0.5, 0], ["N", "1b", 0, 0, 0.5]], "relaxed_in": "r²SCAN+rVV10", "starting_structure": "a calculated one from the Alexandria database"}, "ground_state": {"method": "r²SCAN+rVV10", "program": "dft", "energy_above_hull_meV_per_atom": 11, "magnetic_order": "none"}, "notes_on_the_results": {"notes": ["By Löwdin's projections, N's p orbital along the axis of Vzz holds 1.37 electrons, and the two across it 1.40 each on average. These counts move charge from anions to cations, so they compare only between sites with like neighbours, and to about 0.03 electron. In our tests an imbalance of under 0.2 electron followed the gradient poorly.", "At Ca, La and Sn, a coarser mesh of k-points may change the gradient by up to a quarter, or by 0.04 × 10²¹ V/m² where it is small."]}, "run_times": {"this_property": ["r²SCAN+rVV10 single point with electric field gradients (5 atoms, 3,168 k-points): 13 s on 16 vCPUs (AMD EPYC).", "r²SCAN+rVV10 single point with electric field gradients (5 atoms, 1,458 k-points): 17 s on 4 vCPUs (AMD EPYC).", "r²SCAN+rVV10 single point (5 atoms, 686 k-points): 26 s on 4 vCPUs (AMD EPYC).", "Together these used 6.3 vCPU-minutes."]}}